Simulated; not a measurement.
{"formula": "Ba8PN3Br4", "space_group": "R-3m", "property": "refractive index and optical absorption", "method": {"name": "r²SCAN+rVV10 by independent particles, moved to HSE06's gap, without excitons, local fields, phonons or spin–orbit coupling", "program": "dft", "known_error": "In our tests on 54 crystals with direct gaps over 1.2 eV, it missed the refractive index measured below the gap by 3% on average, while Abbe numbers were about a quarter too high, and absorption near the edge was often only half the measured."}, "notes": ["The onsets share the error of HSE06's gap. In our tests on 150 semiconductors to which it gave 1 to 4 eV, HSE06 missed the measured gap by 0.3 eV on average, and was up to about 1 eV too narrow in ionic ones.", "The remaining notes are on the crystal's structure and ground state.", "The gap in r²SCAN+rVV10 is typically 20 to 30% too narrow, by our tests."], "caution": "Some of these results are doubtful; see the notes after them.", "structure": {"cell": {"a": 8.51, "c": 23.632}, "sites": [["Ba", "6c", 0, 0, 0.27], ["Ba", "18h", 0.1546, 0.8454, 0.6025], ["P", "3a", 0, 0, 0], ["N", "9e", 0.5, 0, 0], ["Br", "3b", 0, 0, 0.5], ["Br", "9d", 0.5, 0, 0.5]], "relaxed_in": "r²SCAN+rVV10", "starting_structure": "a calculated one from the Alexandria database"}, "values": {"refractive_index_at_long_wavelengths": 2.23, "electronic_permittivity": 4.99, "refractive_index_at_589_nm": 2.47, "refractive_index_at_589_nm_by_polarisation": {"across c": 2.49, "along c": 2.44}, "birefringence_at_long_wavelengths": 0.025, "birefringence_at_589_nm": 0.057, "abbe_number": null, "onset_of_direct_absorption_at_1_per_μm_eV": 2.13, "onset_above_band_gap_eV": 0.27, "onset_of_direct_absorption_at_10_per_μm_eV": 2.82, "direct_absorption_at_589_nm_per_μm": 0.91, "efficiency_of_an_ideal_solar_cell_0.5_μm_thick_by_direct_absorption_percent": 18.9}, "ground_state": {"method": "r²SCAN+rVV10", "program": "dft", "energy_above_hull_meV_per_atom": 44, "magnetic_order": "none"}, "notes_on_the_results": {"notes": ["Every transition is moved up by 0.67 eV, which makes the least direct gap 1.86 eV, as in HSE06. That is also its band gap. The calculated cell is nearly 4 copies of a smaller one, whose bands it folds together, so the least direct gap here may be an indirect gap of that smaller cell.", "The transition across r²SCAN+rVV10's least direct gap, at Γ in this cell's folded zone, is weak: its Kane energy 2|p|²/m is 0.06 eV, as a mean over polarisations (0.07 across c and 0.04 along c). Several states lie at each end, and the Kane energy is summed over those at one end. The first transition at that point whose mean Kane energy is 1 eV or more lies 1.49 eV higher.", "Some polarisation reaches 1 per μm at 2.09 eV, and at 2.28 eV all of them do, a spread of 0.20 eV. By axis, it is first reached at 2.09 eV across c and 2.28 eV along c.", "Up to 9 eV, the mean ε₂, smoothed by 0.1 eV, has peaks of 5.1 at 4.7 eV and 4.6 at 6.8 eV.", "Light of 589 nm lies above the direct gap, so the index there is the real part of a complex one, which we haven't tested and which can change fast with the wavelength. The mean index rises by 0.1922 from 656 to 486 nm, for an Abbe number of 7.7, which doesn't count, since the crystal absorbs at or near those wavelengths.", "Sunlight (AM1.5G) offers 18.1 mA/cm² above the band gap of 1.86 eV, of which a film 500 nm thick on a mirror, with no reflection at its front, absorbs 13.2. With only the radiative loss of a perfect absorber with that gap, a film's efficiency would be 18.9%."]}, "run_times": {"this_property": ["HSE06 single point with band energies (16 atoms, 50 k-points, bands at 2 k-points): 46 s on 16 vCPUs (Intel Xeon).", "r²SCAN+rVV10 single point with independent-particle optics (16 atoms, 50 k-points, 190 bands, k·p interpolation between the k-points): 1.9 min on 4 vCPUs (Intel Xeon).", "r²SCAN+rVV10 single point with independent-particle optics (16 atoms, 50 k-points, 1 k-point for the optics, 66 empty bands): 62 s on 4 vCPUs (Intel Xeon).", "Together these used 24 vCPU-minutes."]}}